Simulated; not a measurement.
{"reaction": "CH2Cl2 → CHCl2 + H", "what": "Loss of H from dichloromethane as a radical, in the gas", "about": "Each species is calculated as one uncharged molecule in vacuum, in its lowest form found, whatever its form in a real solid, liquid or vapour. Molecules are chosen to fill series, and some have never been made.", "series": ["Loss of H from MH2Cl2 as a radical, in the gas", "Loss of H from CH2Z2 as a radical, in the gas", "Loss of H from CHₙCl₄₋ₙ as a radical, in the gas"], "method": {"program": "The DFT code, in Gaussian basis sets, with all electrons and scalar relativity (X2C).", "structures": "Shapes, conformers and spins were searched with the learned potential OrbMol-v2. The lowest few of each spin were then relaxed in PBE0-D3(BJ), which also gave the harmonic vibrations. That used x2c-TZVPPall on C and H, and the energies' basis on other atoms.", "energies": "Single points on those structures, each with a search for lower electronic states, in x2c-TZVPPall (quadruple zeta from K on) with added diffuse functions, and with no counterpoise correction. Open shells are unrestricted, and so is a singlet where that lowers it. Each species has the spin that is lowest in ωB97M-V, which is the main method. ωB97M(2) is a double hybrid.", "CCSD(T)": "On restricted Hartree–Fock orbitals, in x2c-TZVPPall, plus MP2's change on going to x2c-QZVPPall with added diffuse functions. Hf to Hg instead have cc-pwCVTZ-PP and cc-pwCVQZ-PP, with core potentials. The valence is correlated, with any shells just under it, and the rest is frozen. It isn't extrapolated to a complete basis.", "thermal_terms": "An ideal gas at 1 bar, of rigid rotors with PBE0-D3(BJ)'s unscaled harmonic vibrations. The entropy of modes under about 100 cm⁻¹ is damped by Grimme's formula. Only one conformer counts, so entropies and free energies of floppy molecules are rough. All the methods share these terms, and the spin–orbit shift.", "charges_and_bond_orders": "Intrinsic charges and spin populations come from the DFT code's own form of intrinsic atomic orbitals, and bond orders are Wiberg–Mayer indices in similar orbitals.", "spin_orbit_coupling": "Only degenerate radicals' first-order lowering is counted, from their PBE0 orbitals, or for a free atom from the DFT code's built-in PBE atom."}, "check_against_measurements": "On 36 measured main-group bond enthalpies (nearly all to H, halogens or alkyls, and none of them to Ga or In), ωB97M-V is off by a mean of 10 kJ/mol (3.1%), and passes the marks that were set beforehand. Its changes between like molecules are 18% off, and 40 of the 40 clear ones have the right sign. The other methods' mean errors are PBE0-D3(BJ) 4.7% on 39, r²SCAN-D4 5.4% on 39, ωB97M(2) 3.3%, CCSD(T) 3.3% on 38. Cases that the two ωB97M functionals were probably fitted to don't count for those.", "check_of_the_search": "Of 139 random reactions that were searched again, with 2.5 times the effort and other random starts, 0 of 263 species and 2 of 32 saddles came out over 4 kJ/mol lower. The largest fall in a barrier was 41 kJ/mol (13%). The reaction enthalpies moved by a mean of 0.1 kJ/mol (0.04%). That leaves out 1 whose repeat hadn't ended.", "products_less_reactants": {"enthalpy_at_298_K_kJ_per_mol": {"ωB97M-V": 400.1, "PBE0-D3(BJ)": 382.1, "r²SCAN-D4": 376.1, "ωB97M(2)": 401.9, "CCSD(T)": 401.6}, "agreement": "The 5 values agree on its sign. They span 26 kJ/mol, or 6% of ωB97M-V's.", "its_parts_kJ_per_mol": {"ωB97M-V electronic energy": 429.8, "spin–orbit shift": 0.0, "PBE0-D3(BJ) zero-point energy": -36.3, "heating to 298 K": 6.6}, "PBE0-D3(BJ)_entropy_at_298_K_J_per_mol_K": 121, "ωB97M-V_Gibbs_energy_at_1_bar_kJ_per_mol": {"298 K": 364, "500 K": 339, "700 K": 312}, "D3(BJ)_dispersion's_part_of_PBE0's_value_kJ_per_mol": 1.3}, "the_broken_bond_in_PBE0-D3(BJ)": {"ligand": "H", "distances_Å": {"C–H": 1.085}, "bond_order": 0.92, "relaxed_force_constant_N_per_m": 549, "ligand's_intrinsic_charge_e": 0.23, "ligand's_Bader_charge_e": 0.09, "electronic_energy_to_part_the_unrelaxed_fragments_kJ_per_mol": 437, "their_relaxation_afterwards_kJ_per_mol": {"the rest": -25, "the ligand": 0}}, "ceilings_on_the_rate": {"method": "A rough ceiling, as no path was searched: the equilibrium constant, times the rate at which the two products would rejoin if every collision of hard spheres 5 Å across did so, and at most kT/h. A barrier to rejoining, a change of spin or the need to line up makes the real rate lower, perhaps by powers of ten. It's the forward rate alone, in the high-pressure limit, so a small molecule at a reactor's pressure can be far slower, and a surface far faster. The rates aren't checked against measurements, and an error of 10 kJ/mol changes one 8-fold at 300 °C. The methods share their entropies, whose error can be tenfold too, and isn't in the spread.", "200 °C": {"log10_of_the_rate_per_s": {"ωB97M-V": -27.2, "PBE0-D3(BJ)": -25.2, "r²SCAN-D4": -24.5, "ωB97M(2)": -27.4, "CCSD(T)": -27.3}, "spread_across_methods_in_powers_of_ten": 2.8, "in_ωB97M-V": {"set_by": "the products' parting", "ΔH_kJ_per_mol": 404, "log10_of_the_prefactor_of_exp(−ΔH/RT)_per_s": 17.4}}, "300 °C": {"log10_of_the_rate_per_s": {"ωB97M-V": -19.4, "PBE0-D3(BJ)": -17.8, "r²SCAN-D4": -17.2, "ωB97M(2)": -19.6, "CCSD(T)": -19.6}, "spread_across_methods_in_powers_of_ten": 2.4, "in_ωB97M-V": {"set_by": "the products' parting", "ΔH_kJ_per_mol": 405, "log10_of_the_prefactor_of_exp(−ΔH/RT)_per_s": 17.5}}, "400 °C": {"log10_of_the_rate_per_s": {"ωB97M-V": -14.0, "PBE0-D3(BJ)": -12.6, "r²SCAN-D4": -12.1, "ωB97M(2)": -14.1, "CCSD(T)": -14.1}, "spread_across_methods_in_powers_of_ten": 2.0, "in_ωB97M-V": {"set_by": "the products' parting", "ΔH_kJ_per_mol": 406, "log10_of_the_prefactor_of_exp(−ΔH/RT)_per_s": 17.6}}}, "species": [{"species": "CH2Cl2", "name": "dichloromethane", "formula": "CH2Cl2", "spin": "singlet", "starts_relaxed": {"by the learned potential": 16, "by DFT, until clearly higher": 3}, "in_PBE0-D3(BJ)": {"bonds_to_the_centre": [{"ligand": "H", "count": 2, "distances_Å": {"C–H": 1.085}, "bond_order": 0.92, "relaxed_force_constant_N_per_m": 549, "ligand's_intrinsic_charge_e": 0.23}, {"ligand": "Cl", "count": 2, "distances_Å": {"C–Cl": 1.763}, "bond_order": 1.01, "relaxed_force_constant_N_per_m": 303, "ligand's_intrinsic_charge_e": -0.07}], "angles_degrees": {"Cl–C–Cl": [113], "Cl–C–H": [108], "H–C–H": [112]}, "centre's_charge_e": {"intrinsic": -0.32, "Bader": 0.28}, "dipole_moment_D": 1.62, "highest_filled_level_eV": -8.72, "orbital_gap_eV": 8.24, "zero_point_energy_kJ_per_mol": 77.4, "entropy_at_298_K_J_per_mol_K": 270, "strongest_harmonic_infrared_bands_[cm⁻¹,km/mol]": [[731, 11], [770, 138], [902, 2], [1285, 35], [3129, 5]], "atoms_Å": "C 0.000 0.000 0.000; H -0.512 -0.952 -0.083; H -0.692 0.832 -0.079; Cl 0.768 0.074 1.585; Cl 1.155 0.119 -1.326"}}, {"species": "CHCl2", "name": "dichlorohydridocarbon", "formula": "CHCl2", "spin": "doublet", "⟨S²⟩_in_ωB97M-V": 0.754, "starts_relaxed": {"by the learned potential": 16, "by DFT, until clearly higher": 3}, "in_PBE0-D3(BJ)": {"bonds_to_the_centre": [{"ligand": "H", "count": 1, "distances_Å": {"C–H": 1.079}, "bond_order": 0.91, "relaxed_force_constant_N_per_m": 570, "ligand's_intrinsic_charge_e": 0.21}, {"ligand": "Cl", "count": 2, "distances_Å": {"C–Cl": 1.69}, "bond_order": 1.18, "relaxed_force_constant_N_per_m": 373, "ligand's_intrinsic_charge_e": 0.05}], "angles_degrees": {"Cl–C–Cl": [120], "Cl–C–H": [118]}, "centre's_charge_e": {"intrinsic": -0.31, "Bader": 0.23}, "centre's_intrinsic_spin_population": 0.84, "dipole_moment_D": 0.91, "highest_filled_level_eV": -6.31, "orbital_gap_eV": 4.17, "zero_point_energy_kJ_per_mol": 41.1, "entropy_at_298_K_J_per_mol_K": 276, "strongest_harmonic_infrared_bands_[cm⁻¹,km/mol]": [[303, 2], [401, 24], [772, 9], [921, 152], [1237, 40]], "atoms_Å": "C 0.000 0.000 0.000; H -0.341 -0.963 -0.347; Cl -0.955 1.348 -0.357; Cl 1.020 0.033 1.347"}}, {"species": "H", "name": "hydrogen atom", "formula": "H", "smiles": "[H]", "spin": "doublet", "⟨S²⟩_in_ωB97M-V": 0.75}], "run_times": ["search over shapes, conformers and spins, with the learned potential OrbMol-v2, 2 runs (4 to 5 atoms): 14 to 27 s each on 4 vCPUs (AMD EPYC).", "PBE0-D3(BJ) relaxations and vibrations, in the DFT code, 3 runs (1 to 5 atoms): 4 to 81 s each on 4 vCPUs (AMD EPYC, Intel Xeon).", "single points in four functionals, with PBE0's charges and bond orders, in the DFT code, 3 runs (1 to 5 atoms): 7 to 26 s each on 4 vCPUs (AMD EPYC, Intel Xeon).", "CCSD(T) in a triple-zeta basis, and MP2 in a quadruple-zeta one, in the DFT code, 3 runs (1 to 5 atoms): 2 to 14 s each on 4 vCPUs (AMD EPYC).", "PBE0-D3(BJ) single points of the two unrelaxed fragments, in the DFT code (4 atoms): 4 s on 4 vCPUs (AMD EPYC)."]}